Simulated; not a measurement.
{"material": "amorphous Ag₂₁Te₇₉", "nominal_atomic_percent": {"Ag": 21.0, "Te": 79.0}, "how_its_cells_were_made": "The learned potential PET-MAD-S 1.6 cooled 6 melts of about 100 atoms (starting temperature 800 to 900 K) at 6.1 to 7 K/ps, under 1 GPa and with its pressure corrected to DFT's, to 45% of their starting temperature, and then to 300 K in a few ps. VASP, in r²SCAN+rVV10 without spin, then relaxed each glass's atoms and volume at 0 K. The melts were cooled under a load, which was chosen to bring six trial glasses near their measured densities. So fast a quench leaves more disorder than a real glass has, and the composition may really crystallise or unmix.", "cell": "Number 6 of 6. One cell's values scatter about the glass's.", "atoms_in_the_cell": {"Ag": 20, "Te": 77}, "structure": {"method": "A learned potential's quench, last relaxed in r²SCAN+rVV10 by our DFT code.", "cubic_cell_side_angstrom": 14.476, "positions_angstrom": {"Ag": [[8.88, 12.02, 10.39], [13.59, 12.14, 11.58], [14.47, 9.2, 0.21], [10.33, 12.0, 5.55], [4.35, 5.67, 11.38], [5.26, 12.42, 13.03], [10.37, 10.07, 2.42], [2.29, 5.81, 9.31], [2.0, 5.81, 6.41], [1.1, 0.65, 11.08], [10.13, 4.0, 13.74], [13.19, 11.76, 14.26], [10.63, 12.72, 0.99], [6.7, 14.35, 2.76], [14.48, 6.15, 0.16], [9.85, 1.63, 10.33], [5.67, 8.13, 5.96], [11.49, 7.52, 8.7], [2.6, 13.96, 4.8], [13.57, 8.46, 5.91]], "Te": [[7.44, 10.16, 3.33], [8.37, 2.12, 2.83], [2.23, 12.62, 1.83], [0.68, 3.27, 5.63], [3.78, 11.76, 7.9], [6.82, 10.32, 11.55], [2.6, 1.6, 7.06], [2.91, 8.72, 6.83], [7.19, 2.58, 7.13], [11.52, 0.59, 12.35], [12.39, 6.87, 1.94], [12.68, 2.17, 2.28], [9.15, 4.29, 9.68], [10.97, 11.62, 8.51], [13.31, 4.27, 10.88], [0.41, 13.05, 9.36], [12.49, 9.78, 10.13], [9.71, 7.39, 6.61], [4.42, 1.61, 3.62], [10.74, 1.73, 4.31], [4.31, 7.88, 9.53], [1.66, 2.89, 9.47], [8.9, 12.58, 3.15], [10.06, 1.23, 0.28], [0.48, 9.36, 8.39], [13.1, 7.95, 12.66], [4.14, 9.4, 13.48], [4.6, 3.21, 10.15], [9.36, 8.38, 0.46], [7.82, 3.93, 12.23], [12.73, 13.64, 5.21], [4.56, 4.25, 7.44], [13.54, 6.02, 4.35], [4.85, 4.74, 4.14], [1.25, 9.75, 4.51], [6.26, 6.44, 8.06], [1.8, 1.17, 2.72], [6.07, 3.69, 0.46], [1.31, 6.8, 11.87], [7.72, 4.75, 4.97], [7.03, 6.65, 12.22], [7.99, 6.32, 2.48], [8.3, 9.22, 9.32], [4.76, 6.08, 14.16], [0.14, 1.34, 13.59], [3.48, 13.43, 11.2], [14.21, 6.63, 8.17], [10.3, 4.88, 1.88], [10.38, 9.23, 12.47], [7.15, 10.23, 7.03], [12.46, 14.09, 8.55], [13.09, 10.54, 2.31], [4.99, 7.52, 3.45], [11.02, 5.9, 10.97], [7.68, 14.46, 10.92], [6.09, 14.43, 5.74], [8.3, 13.19, 7.3], [4.98, 12.69, 1.31], [2.31, 3.25, 13.44], [2.51, 9.56, 1.25], [2.2, 5.01, 1.4], [11.08, 9.3, 5.1], [1.19, 12.88, 13.56], [4.68, 1.63, 13.57], [13.15, 13.57, 2.29], [2.16, 9.39, 11.41], [10.64, 4.83, 5.79], [1.77, 6.86, 3.71], [4.59, 11.97, 5.17], [0.63, 12.33, 5.88], [7.52, 0.01, 13.69], [4.7, 14.27, 8.79], [13.05, 3.85, 13.66], [9.72, 1.19, 7.4], [7.06, 10.07, 0.5], [13.48, 3.1, 7.88], [10.91, 12.24, 12.7]]}}, "density": {"method": "The volume that VASP's r²SCAN+rVV10 gave after the learned potential's quench.", "known_error": "It was about 4% under the measured density in 32 chalcogenide glasses and films.", "g_per_cm3": 6.56}, "thermal_conductivity": {"method": "Calculated by the harmonic theory of Allen and Feldman, in r²SCAN+rVV10 without spin, by our plane-wave PAW DFT code. That relaxed the cell's atoms again at its volume, to 0.003 eV/Å, and found its force constants by perturbation theory, at 420 eV and Γ. They were interpolated to 4×4×4 wavevectors. The long-ranged forces of the Born charges are left out in this cell, where the filled and empty levels at that k-point, which may be a defect's, lie within 0.5 eV, and the levels there are smeared by 0.05 eV. A mode's diffusivity sums its couplings to the others by the heat flux, and we gave that sum's delta function a Gaussian's standard deviation of 0.27 meV, which is four spacings of the lower half of the modes. The modes have Bose–Einstein statistics, and the structure is frozen at every temperature. Anharmonicity, the long free paths of sound waves, any electrons' heat and a film's interfaces are left out.", "known_error": "It usually reads low, and it failed its check on changes. For about 35 chalcogenide glasses and films at room temperature, it gave a median of about 0.75 of the measured value, and 0.6 to 1.15 for eight in ten. Most bulk selenides read about 0.7, as did Ge₂Sb₂Te₅, the best-measured film, while one laboratory's films and two Te-rich glasses mostly read high. It followed the changes among bulk Ge–Ga–Se glasses, but among like tellurides it did worse than assuming none. Other temperatures are unchecked, and many such glasses soften or crystallise below 600 K.", "at_300_k_w_per_m_k": 0.171, "along_x_y_and_z_at_300_k_w_per_m_k": [0.178, 0.163, 0.171], "by_temperature_w_per_m_k": {"100 K": 0.16, "150 K": 0.167, "200 K": 0.169, "250 K": 0.17, "300 K": 0.171, "400 K": 0.171, "500 K": 0.172, "600 K": 0.172}}, "run_times": ["r²SCAN+rVV10 relaxation, perturbation theory and Allen–Feldman sums in our DFT code (97 atoms): 4,273 s on 16 vCPUs (AMD EPYC)."]}